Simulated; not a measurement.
{"formula": "Ni3Al2", "space_group": "P6_3/mmc", "property": "orbital make-up of the electronic states", "method": {"name": "r²SCAN, with Löwdin's projections of the states", "program": "our DFT code", "known_error": "In our tests on 61 crystals, our DFT code and VASP agreed within 0.05 eV on a centre and 1 point on a share nine times in ten, but another choice of orbitals often changes a share by 10 to 60% of itself, and typically moves a centre by 0.1 eV, or by 0.3 for an early metal's d and 0.7 for a metal's p."}, "notes": ["Our DFT code projects the states on free atoms' orbitals, made orthogonal by Löwdin's method, and our own script averages over energy, so counts and shares are approximate.", "A shell's centre is the mean energy of the middle 80% of its filled states, over all its element's atoms, and its marks are the means around their 10% and 90% points. Its count includes its share of the bonds, so a formally empty shell has one too.", "Energies are from the Fermi level, and states are counted down to −12 eV, or −17 for Al 3p. A shell may have gaps between its marks, so its centre is a mean and needn't be a level. Weight in a distant band can pull a mark far out, and the centre too.", "Densities of states are of both spins, and are converged to about 5%, except beside narrow peaks and in dips. Those at the Fermi level are averaged over about 0.1 eV, so beside a steep edge they take in its tail.", "The rest of the states lies in shells that aren't named, such as most elements' outer s, or in no orbital, as between the atoms. Most metals' empty p shells aren't projected on, so their neighbours' counts and shares take in part of that weight."], "caution": "The crystal's structure or ground state is in some doubt; see the notes after the results.", "structure": {"cell": {"a": 4.92, "c": 12.012}, "sites": [["Ni", "12k", 0.1658, 0.3316, 0.0868], ["Al", "2b", 0, 0, 0.25], ["Al", "2c", "1/3", "2/3", 0.25], ["Al", "4f", "1/3", "2/3", 0.5866]], "relaxed_in": "r²SCAN", "starting_structure": "a guess, made by putting other elements into a known structure and scaling its cell"}, "values": {"filled_shells": {"Ni 3d": {"electrons_per_atom": 8.9, "centre_eV": -2.1, "lower_mark_eV": -3.8, "upper_mark_eV": -0.8}, "Al 3p": {"electrons_per_atom": 2.2, "centre_eV": -3.81, "lower_mark_eV": -7.4, "upper_mark_eV": -1.1}}, "states_at_the_fermi_level_per_eV_per_atom": 0.23, "mean_states_per_eV_per_atom_in_ranges_from_the_fermi_level": {"−1.5 to 0 eV": 1.38, "−0.3 to 0 eV": 0.31, "0 to 0.3 eV": 0.25, "0 to 1.5 eV": 0.37}, "shares_at_the_fermi_level_percent": {"Ni 3d": 66, "Al 3p": 19, "the rest": 15}, "states_at_the_fermi_level_per_eV_per_atom_of_its_element": {"Ni 3d": 0.25, "Al 3p": 0.11}}, "ground_state": {"method": "r²SCAN", "program": "our DFT code", "energy_above_hull_meV_per_atom": 91, "magnetic_order": "none"}, "notes_on_the_results": {"notes": ["Within 1.5 eV of the Fermi level the density of states, per eV and atom and averaged over about 0.1 eV, is highest (2.76) at −0.95 eV. It stays above half of that from −1.38 to −0.68 eV. Within 1.5 eV of the Fermi level it is lowest (0.21) at −0.05 eV.", "The remaining notes are on the crystal's structure and ground state.", "Another structure of this formula, one from the Materials Project in space group P4/mmm, lies 31 meV per atom below the crystal."]}, "run_times": {"this_property": ["Our DFT code, r²SCAN single point with density of states (20 atoms, 192 k-points, 1,536-point k-mesh for the density of states): 41 s on 16 vCPUs (Intel Xeon)."]}}